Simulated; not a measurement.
{"formula": "Al2CrS4", "space_group": "P-1", "property": "relaxed structure and formation energy", "method": {"name": "r²SCAN", "program": "dft", "known_error": "On compounds other than oxides and halides in our tests, it missed measured formation enthalpies by 0.06 eV per atom and volumes by 1.6% on average. Its competing phases and elements may have used any of our builds. Put on one zero, their energies agreed within 0.13 meV per atom in nine of ten, but about one magnetic run in fifty ended in another state."}, "notes": ["A learned potential took the relaxation's first steps, and DFT finished it. No distortion of lower symmetry was looked for, except any that an order of spins or orbitals brings, so the crystal may be unstable against one.", "The hull is built from a list of measured and predicted phases of these elements, in the same method. Most of those were relaxed by a learned potential and then loosely by DFT, which in a few left the potential's cell as it was.", "In our tests the cohesive energies of 22 transition metals missed by 0.4 eV per atom on average, and a compound carries its elements' errors in proportion.", "A label such as S1 counts that element's sites, in the structure's order.", "The formation energy is relative to fcc Al, antiferromagnetic bcc Cr and orthorhombic S₈.", "Its gap is called direct or indirect in the zone of the magnetic cell, which is twice as large as the crystal's primitive cell and folds its bands.", "r²SCAN can choose the wrong magnetic order, or give one to a crystal that really has none."], "caution": "Some of these results are doubtful; see the notes after them.", "structure": {"cell": {"a": 3.529, "b": 5.975, "c": 6.686, "alpha": 64.12, "beta": 78.97, "gamma": 88.15}, "sites": [["Al", "2i", 0.2506, 0.2504, 0.4719], ["Cr", "1a", 0, 0, 0], ["S", "2i", 0.1648, 0.8117, 0.7391], ["S", "2i", 0.3313, 0.6956, 0.2869]], "relaxed_in": "r²SCAN", "before_relaxation": {"source": "a calculated one from the Alexandria database", "space_group": "C2/m", "cell": {"a": 12.99, "b": 3.536, "c": 5.999, "beta": 116.57}, "sites": [["Al", "4i", 0.2654, 0, 0.2818], ["Cr", "2a", 0, 0, 0], ["S", "4i", 0.1274, 0, 0.4515], ["S", "4i", 0.3597, 0, 0.0152]]}}, "values": {"formation_energy_eV_per_atom": -1.109, "energy_above_hull_meV_per_atom": 45, "cohesive_energy_eV_per_atom": 4.32, "band_gap_eV": 0.58, "gap_is_direct": false, "least_direct_gap_eV": 0.86, "density_g_per_cm3": 3.13, "volume_Å3_per_atom": 17.75, "magnetic_order": "antiferromagnetic", "kind_of_order_is_decided_in_this_method": true, "net_moment_μB_per_formula_unit": 0.0, "dimensions_of_bonding": 3, "is_polar": false, "nearest_neighbours_Å": {"Al–S": 2.36, "Cr–S": 2.44}, "neighbours": {"Al": "6 S at 2.36 to 2.51 Å [AlS₆ octahedron, angles 82 to 100°]", "Cr": "6 S (2 at 2.44, 2 at 2.46 and 2 at 2.84 Å) [CrS₆ octahedron, uneven bonds, angles 80 to 100°]", "S1": "3 Al (1 at 2.36, 1 at 2.38 and 1 at 2.43 Å) and 1 Cr at 2.44 Å", "S2": "3 Al (1 at 2.39, 1 at 2.46 and 1 at 2.51 Å) and 2 Cr at 2.46 and 2.84 Å"}, "shortest_distances_of_other_pairs_Å": {"Al–Cr": 3.12, "Al–Al": 3.34, "Cr–Cr": 3.53}, "lowest_mixture_of_other_formulas": [{"formula": "Al2S3", "space_group": "I4_1/amd", "share_of_atoms": 0.612, "formation_energy_eV_per_atom": -1.244, "structure_is_from": "the Materials Project"}, {"formula": "AlCr5S8", "space_group": "F-43m", "share_of_atoms": 0.357, "formation_energy_eV_per_atom": -1.078, "structure_is_from": "OQMD"}, {"formula": "CrAl", "space_group": "Pm-3m", "share_of_atoms": 0.031, "formation_energy_eV_per_atom": -0.232, "structure_is_by_analogy": true}], "energy_above_that_mixture_meV_per_atom": 45}, "measured": ["Measured on CrAl2S4 (spinel, Fd-3m): density 3.18 g/cm³ (X-ray density).", "Measured on CrAl2S4 (spinel, Fd-3m): density 3.19 g/cm³ (X-ray density)."], "notes_on_the_results": {"notes": ["The crystal's relaxation began in space group C2/m with 7 atoms in the primitive cell, and didn't keep that symmetry.", "Through its 6 S, Al shares a face with 1 Cr, edges with 6 Al, and corners with 6 Cr. Through its 6 S, Cr shares faces with 2 Al, edges with 2 Cr, and corners with 12 Al.", "Another structure of this formula, one from the Materials Project in space group Imma, lies 11 meV per atom below the crystal. That structure has a formation energy of −1.120 eV per atom and 18.3 Å³ per atom, and is listed with 14 atoms in its primitive cell. On its own mesh of k-points, that structure's gap is 0.1 eV in r²SCAN (a full calculation may find another magnetic order, and a gap that differs by about 1 eV).", "Against the structure on which the magnetic orders were first compared, the lowest one's relaxation strains the crystal by up to 6.0% and shifts atoms by up to 0.12 Å.", "Without a U, the gap in r²SCAN of a compound with moments on an open d shell can be several times too narrow."]}, "run_times": {"relaxation_and_ground_state": ["The learned potential PET-OMat, first guess at the structure, which DFT may not use (7 atoms): 11 s on 4 vCPUs (AMD EPYC).", "r²SCAN single point, 4 runs (7 atoms, spin-polarised): from 9 s (80 k-points) to 15 s (288 k-points, light settings) on 4 vCPUs (AMD EPYC), summing to 48 s.", "r²SCAN single point, 13 runs (spin-polarised): from 5 s (7 atoms, 360 k-points, light settings) to 23 s (28 atoms, 90 k-points, light settings) on 16 vCPUs (AMD EPYC), summing to 2.3 min.", "r²SCAN relaxation, 3 runs (spin-polarised): from 16 s (7 atoms, 384 k-points, 6 steps) to 25 s (14 atoms, 180 k-points, 5 steps) on 16 vCPUs (AMD EPYC), summing to 65 s.", "r²SCAN single point with band energies, 3 runs (14 atoms, 180 k-points, spin-polarised): from 15 s (bands at 62 k-points) to 24 s (bands at 303 k-points) on 16 vCPUs (AMD EPYC), summing to 54 s.", "Together these used 72 vCPU-minutes."]}}